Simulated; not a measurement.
{"formula": "Ni6Cu2Al", "space_group": "P4_2/mnm", "property": "relaxed structure and formation energy", "method": {"name": "r²SCAN", "program": "dft", "known_error": "On magnetic metals in our tests, it missed measured formation enthalpies by 0.08 eV per atom and volumes by 2% on average. Its competing phases and elements may have used any of our builds. Put on one zero, their energies agreed within 0.13 meV per atom in nine of ten, but about one magnetic run in fifty ended in another state."}, "notes": ["A learned potential took the relaxation's first steps, and DFT finished it. No distortion of lower symmetry was looked for, except any that an order of spins or orbitals brings, so the crystal may be unstable against one.", "The hull is built from a list of measured and predicted phases of these elements, in the same method. Most of those were relaxed by a learned potential and then loosely by DFT, which in a few left the potential's cell as it was.", "In our tests the cohesive energies of 22 transition metals missed by 0.4 eV per atom on average, and a compound carries its elements' errors in proportion.", "The states at the Fermi level are averaged over about 0.1 eV.", "A label such as Ni1 counts that element's sites, in the structure's order.", "The formation energy is relative to ferromagnetic fcc Ni, fcc Cu and fcc Al.", "Our list of phases has no other structure of this formula, so none was compared."], "caution": "Some of these results are doubtful; see the notes after them.", "structure": {"cell": {"a": 7.433, "c": 3.545}, "sites": [["Ni", "4f", 0.3353, 0.3353, 0], ["Ni", "8i", 0.0029, 0.3364, 0], ["Cu", "4g", 0.3285, 0.6715, 0], ["Al", "2a", 0, 0, 0]], "relaxed_in": "r²SCAN", "before_relaxation": {"source": "a calculated one from the Alexandria database", "space_group": "P4_2/mnm", "cell": {"a": 7.496, "c": 3.605}, "sites": [["Ni", "4f", 0.3356, 0.3356, 0], ["Ni", "8i", 0.0031, 0.3354, 0], ["Cu", "4g", 0.3281, 0.6719, 0], ["Al", "2a", 0, 0, 0]]}}, "values": {"formation_energy_eV_per_atom": -0.126, "energy_above_hull_meV_per_atom": 63, "cohesive_energy_eV_per_atom": 4.49, "band_gap_eV": 0.0, "states_at_fermi_level_per_eV_per_atom": 0.84, "unenhanced_sommerfeld_coefficient_mJ_per_K2_per_mol_of_atoms": 1.97, "density_g_per_cm3": 8.58, "volume_Å3_per_atom": 10.88, "magnetic_order": "ferromagnetic", "kind_of_order_is_decided_in_this_method": true, "net_moment_μB_per_formula_unit": 2.04, "dimensions_of_bonding": 3, "is_polar": false, "nearest_neighbours_Å": {"Ni–Ni": 2.43, "Ni–Cu": 2.46, "Ni–Al": 2.48}, "neighbours": {"Ni1": "6 Ni (2 at 2.47 and 4 at 2.51 Å), 4 Cu (2 at 2.47 and 2 at 2.50 Å) and 2 Al at 2.48 Å [cuboctahedron]", "Ni2": "8 Ni (1 at 2.43, 5 at 2.47 and 2 at 2.51 Å), 3 Cu (1 at 2.46 and 2 at 2.49 Å) and 1 Al at 2.50 Å [cuboctahedron]", "Cu": "10 Ni at 2.46 to 2.50 Å and 2 Al at 2.53 Å [cuboctahedron]", "Al": "8 Ni (4 at 2.48 and 4 at 2.50 Å) and 4 Cu at 2.53 Å [cuboctahedron]"}, "shortest_distances_of_other_pairs_Å": {"Cu–Cu": 3.55, "Al–Al": 3.55}, "lowest_mixture_of_other_formulas": [{"formula": "Ni3Al", "space_group": "Pm-3m", "share_of_atoms": 0.444, "formation_energy_eV_per_atom": -0.424, "structure_is_from": "the Materials Project"}, {"formula": "Ni", "share_of_atoms": 0.333}, {"formula": "Cu", "share_of_atoms": 0.222}], "energy_above_that_mixture_meV_per_atom": 63}, "notes_on_the_results": {"notes": ["The relaxed crystal is itself among the listed phases, one from Alexandria.", "DFT often gives a metal weak moments that the real one lacks, so this one's may not be real."]}, "run_times": {"relaxation_and_ground_state": ["The learned potential PET-OMat, first guess at the structure, which DFT may not use (18 atoms): 9 s on 4 vCPUs (AMD EPYC).", "r²SCAN single point, 4 runs (18 atoms): from 29 s (216 k-points, light settings) to 66 s (216 k-points, spin-polarised, light settings) on 4 vCPUs (Intel Xeon), summing to 3.3 min.", "r²SCAN single point, 6 runs (18 atoms, spin-polarised): from 22 s to 45 s (both of those: 216 k-points, light settings) on 16 vCPUs, summing to 3.3 min.", "r²SCAN relaxation, 4 runs (18 atoms, spin-polarised): from 25 s (192 k-points, 5 steps) to 79 s (450 k-points, 4 steps) on 16 vCPUs (Intel Xeon), summing to 4.2 min.", "r²SCAN single point, 8 runs (36 atoms, 108 k-points, spin-polarised, light settings): 82 s to 5.8 min each on 16 vCPUs, summing to 31 min.", "r²SCAN single point with band energies (18 atoms, 448 k-points, bands at 138 k-points, spin-polarised): 88 s on 16 vCPUs (Intel Xeon).", "Together these used 11 vCPU-hours."]}}